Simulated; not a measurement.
{"formula": "Mn3NiRh4", "space_group": "Pmmm", "property": "plasma frequency and Fermi velocity", "method": {"name": "r²SCAN", "program": "The DFT code and BoltzTraP2 26.3.1", "known_error": "In our tests on 28 metals, its plasma frequencies missed the measured ones by 13% in the median and were mostly too high, most of all in the magnets Fe and FeSn, at 1.7 and 2.6 times the measured."}, "notes": ["BoltzTraP2 interpolated the bands from 2112 irreducible k-points. The sums over the Fermi surface are at 300 K, without spin–orbit coupling. The plasma frequency is Drude's, unscreened. All electrons are taken to have one mean free path λ, which isn't calculated. Correlations that make electrons heavier are left out.", "These are the figures of the magnetic order that is given, and can change much with that order.", "The remaining notes are on the crystal's structure and ground state.", "A non-collinear magnetic order, of which none was calculated, may be lower.", "r²SCAN can give a metal moments that are too large, or that the real one lacks, and can choose the wrong order.", "r²SCAN's large moments on Mn made several metals' volumes over 5% too large in our tests."], "caution": "The crystal's structure or ground state is in some doubt; see the notes after the results.", "values": {"plasma_frequency_eV": 4.54, "rms_fermi_velocity_1e5_m_per_s": 3.47, "resistivity_times_mean_free_path_1e-16_ohm_m2": 9.05, "lowest_plasma_frequency_eV": 4.09, "highest_plasma_frequency_eV": 4.96, "resistivity_times_mean_free_path_along_best_axis_1e-16_ohm_m2": 7.88, "resistivity_times_mean_free_path_along_worst_axis_1e-16_ohm_m2": 10.8, "spin_polarisation_of_current_percent": -6}, "structure": {"cell": {"a": 3.561, "b": 3.854, "c": 7.726}, "sites": [["Mn", "1a", 0, 0, 0], ["Mn", "2r", 0, 0.5, 0.258], ["Ni", "1c", 0, 0, 0.5], ["Rh", "1f", 0.5, 0.5, 0], ["Rh", "1h", 0.5, 0.5, 0.5], ["Rh", "2s", 0.5, 0, 0.2535]], "relaxed_in": "r²SCAN", "starting_structure": "a calculated one from the Alexandria database"}, "ground_state": {"method": "r²SCAN", "program": "dft", "energy_above_hull_meV_per_atom": 15, "magnetic_order": "ferrimagnetic", "kind_of_order_is_decided_in_this_method": false}, "notes_on_the_results": {"notes": ["The plasma frequency is 4.96 eV along b, 4.53 along a and 4.09 along c, with a root mean square of 4.54.", "The resistivity times λ is 7.88 × 10⁻¹⁶ Ω m² along b, 8.90 along a and 10.8 along c, with a harmonic mean of 9.05.", "The mean plasma frequency is 3.12 eV for the majority spin and 3.30 eV for the minority spin, which add in squares. In these sums the two spins have 0.46 and 0.41 states per eV and atom, with root-mean-square velocities of 3.26 and 3.69 × 10⁵ m/s. With one relaxation time, the current's spin polarisation is 6%, in favour of the minority spin.", "The remaining notes are on the crystal's structure and ground state.", "The magnetic order is undecided, since the lowest states are too close to rank with confidence."]}, "run_times": {"this_property": ["r²SCAN single point with band energies, 11 runs (8 atoms, 768 k-points, spin-polarised): from 25 s (bands at 528 k-points) to 52 s (bands at 320 k-points) on 16 vCPUs (Intel Xeon), summing to 7.3 min.", "BoltzTraP2, band interpolation and Boltzmann transport, 4 runs (8 atoms): from 8 s (17 bands, 322 irreducible k-points) to 27 s (17 bands, 2,112 irreducible k-points) on 4 vCPUs (Intel Xeon), summing to 56 s.", "Together these used 2.0 vCPU-hours."]}}